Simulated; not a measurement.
{"formula": "CsPrTiS4", "space_group": "P2_1/m", "property": "effective masses", "method": {"name": "r²SCAN+rVV10 without spin–orbit coupling or phonons, as the bare bands' conductivity masses, averaged over each edge's carriers at 300 K", "program": "Our DFT code and BoltzTraP2 26.3.1", "known_error": "We have no test with 4f electrons in the core, and in our tests against HSE06 with spin–orbit coupling, r²SCAN's mean masses were 8% off for the electrons of 12 semiconductors and 13% off for the holes of nine, which were mostly too light."}, "notes": ["A carrier's mass is the harmonic mean over directions.", "The distance to the next band is the least at one k-point, among the states within 0.1 eV of the edge.", "Real 4f levels, which are left out, can lie within the gap, and then take the place of a band edge.", "Coordinates of k are in the reciprocal axes of the conventional cell.", "The remaining notes are on the crystal's structure and ground state.", "Pr is calculated as trivalent, with its 4f electrons held in the core, so their moment and levels are left out. Its PAW file is pslibrary's, regenerated with an added f projector that was set by agreement with VASP.", "The gap in r²SCAN+rVV10 is usually too narrow, but the 4f levels that are left out, above all Pr's and Tb's, can really lie inside a wide gap, and make the real one narrower still."], "caution": "Some of these results are doubtful; see the notes after them.", "structure": {"cell": {"a": 6.729, "b": 6.755, "c": 9.463, "beta": 109.08}, "sites": [["Cs", "2e", 0.2256, 0.25, 0.438], ["Pr", "2e", 0.2752, 0.25, 0.9536], ["Ti", "2e", 0.715, 0.25, 0.8283], ["S", "2e", 0.9209, 0.25, 0.0662], ["S", "2e", 0.9167, 0.25, 0.6815], ["S", "4f", 0.5125, 0.0057, 0.2048]], "relaxed_in": "r²SCAN+rVV10", "starting_structure": "a calculated one from the Alexandria database"}, "values": {"electron_mass_mₑ": 2.1, "electron_masses_by_direction_mₑ": {"along b": 1.0, "at 11° from c": 4.0, "at 11° from the normal to the bc plane": 5.7}, "electron_density_of_states_mass_mₑ": 3.2, "effective_density_of_conduction_states_at_300_K_per_cm3": 1.4e+20, "conduction_bottom_at": "near k = (0.38, 0, −0.07)", "distance_to_the_next_conduction_band_eV": 0.06, "hole_mass_mₑ": 1.3, "hole_masses_by_direction_mₑ": {"along b": 0.55, "at 2° from a": 2.7, "at 2° from the normal to the ab plane": 11}, "hole_density_of_states_mass_mₑ": 2.9, "effective_density_of_valence_states_at_300_K_per_cm3": 1.3e+20, "valence_top_at": "near k = (0.31, 0, 0.26)", "distance_to_the_next_valence_band_eV": 0.0}, "ground_state": {"method": "r²SCAN+rVV10", "program": "our DFT code", "energy_above_hull_meV_per_atom": 11, "magnetic_order_without_4f_moments": "none"}, "notes_on_the_results": {"notes": ["HSE06 puts the conduction bottom at zone-boundary point k = (0.5, 0, 0), so the electrons' masses may differ from these."]}, "run_times": {"this_property": ["Our DFT code, r²SCAN+rVV10 single point with band energies, 5 runs (14 atoms, 24 k-points): from 12 s (bands at 48 k-points) to 35 s (bands at 320 k-points) on 16 vCPUs (Intel Xeon), summing to 1.8 min.", "Our DFT code, r²SCAN+rVV10 single point with band energies (14 atoms, 24 k-points, bands at 2 k-points): 13 s on 4 vCPUs (Intel Xeon).", "BoltzTraP2, band interpolation and Boltzmann transport (14 atoms, 8 bands, 509 irreducible k-points): 7 s on 4 vCPUs (AMD EPYC).", "Together these used 31 vCPU-minutes."]}}